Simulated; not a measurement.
{"series": "Capture at the levels of v_Hf–v_O in Hf₀.₅Zr₀.₅O₂ in hafnia's polar orthorhombic form, with Hf and Zr in alternate (001) planes", "what_changes": "the charge", "about": "These values are gathered from the members' own records, and the series may have further members that aren't given here. A pair of members is compared in the methods that have both. The methods disagree on it if two put it in opposite orders, each by more than any stated margin, and it's otherwise too close to tell if one is within that margin. Signs are counted likewise. A percentage is null where the mean size is within the margin. Agreement between methods doesn't show that they're right.", "quantities": [{"quantity": "the level above the valence band, in eV", "methods_and_checks": ["DFT, in supercells of 120 to 224 sites, with the screened hybrid HSE06, r²SCAN with 1/ε∞ of exact exchange (DD-r²SCAN), the middle-range hybrid HISS and plain r²SCAN. Each has its own band edges and its own curves, along the line between the two charges' minima. A small v is a vacancy. HSE06's levels passed their lab check, missing 55 measured ones, mostly in Si, Ge and GaN, by 0.13 eV on average (10% of the gap), while HISS's and r²SCAN's failed it. HSE06's differences within a host missed by 0.14 eV, nearly their own mean size, its only three in oxides were about 0.4 eV too shallow, and no gate oxide or silicon nitride was checked."], "members": [{"member": "(0/-1)", "note": "It lies on site 2 of O's 4 kinds (2 Hf and 1 Zr at a mean 2.11 Å in the crystal). -1 is never the stable charge. Its own record has further notes.", "HSE06": 1.68, "DD-r²SCAN": 1.82, "HISS": 2.22, "r²SCAN": 0.63}, {"member": "(-1/-2)", "note": "It lies on site 2 of O's 4 kinds (2 Hf and 1 Zr at a mean 2.11 Å in the crystal). -1 is never the stable charge. Its own record has further notes.", "HSE06": 1.32, "DD-r²SCAN": 1.72, "HISS": 1.87, "r²SCAN": 0.63}, {"member": "(-2/-3)", "note": "It lies on site 2 of O's 4 kinds (2 Hf and 1 Zr at a mean 2.11 Å in the crystal).", "HSE06": 5.01, "DD-r²SCAN": 5.33, "HISS": 5.67, "r²SCAN": 4.14}], "agreement": {"margin": 0.03, "all methods": {"on_each_member's_sign": {"disagree": 0}, "on_each_pair's_order": {"disagree": 0}}, "DD-r²SCAN against HSE06": {"on_each_member's_sign": {"disagree": 0}, "on_each_pair's_order": {"disagree": 0}, "mean_difference": 0.287, "mean_absolute_difference_as_percent_of_the_mean_size": 10.7, "mean_absolute_difference_in_changes_between_members_as_percent_of_their_mean_size": 7.0}, "HISS against HSE06": {"on_each_member's_sign": {"disagree": 0}, "on_each_pair's_order": {"disagree": 0}, "mean_difference": 0.583, "mean_absolute_difference_as_percent_of_the_mean_size": 21.8, "mean_absolute_difference_in_changes_between_members_as_percent_of_their_mean_size": 3.3}, "r²SCAN against HSE06": {"on_each_member's_sign": {"disagree": 0}, "on_each_pair's_order": {"disagree": 0}, "mean_difference": -0.87, "mean_absolute_difference_as_percent_of_the_mean_size": 32.6, "mean_absolute_difference_in_changes_between_members_as_percent_of_their_mean_size": 9.8}}}, {"quantity": "the mean of the two charges' relaxation energies, in eV", "methods_and_checks": ["DFT, in supercells of 120 to 224 sites, with the screened hybrid HSE06, r²SCAN with 1/ε∞ of exact exchange (DD-r²SCAN), the middle-range hybrid HISS and plain r²SCAN. Each has its own band edges and its own curves, along the line between the two charges' minima. A small v is a vacancy. These missed their lab check: 20 in HSE06, mostly in GaN, were too large by 0.17 eV on average (53% of their mean), as an offset and not a factor, though changes within a host were good to 28%."], "members": [{"member": "(0/-1)", "note": "It lies on site 2 of O's 4 kinds (2 Hf and 1 Zr at a mean 2.11 Å in the crystal). -1 is never the stable charge. Its own record has further notes. r²SCAN's rests on an extended curve.", "HSE06": 3.17, "DD-r²SCAN": 3.32, "HISS": 3.82, "r²SCAN": 2.54}, {"member": "(-1/-2)", "note": "It lies on site 2 of O's 4 kinds (2 Hf and 1 Zr at a mean 2.11 Å in the crystal). -1 is never the stable charge. Its own record has further notes. r²SCAN's rests on an extended curve.", "HSE06": 1.4, "DD-r²SCAN": 1.46, "HISS": 1.59}, {"member": "(-2/-3)", "note": "It lies on site 2 of O's 4 kinds (2 Hf and 1 Zr at a mean 2.11 Å in the crystal). r²SCAN's rests on an extended curve.", "DD-r²SCAN": 1.14, "HISS": 1.2}]}, {"quantity": "the classical barrier to capturing an electron, in eV, where the level is in the gap and the curves give one under 2.5", "methods_and_checks": ["DFT, in supercells of 120 to 224 sites, with the screened hybrid HSE06, r²SCAN with 1/ε∞ of exact exchange (DD-r²SCAN), the middle-range hybrid HISS and plain r²SCAN. Each has its own band edges and its own curves, along the line between the two charges' minima. A small v is a vacancy. These missed their lab check: half of 16 in HSE06 were 0.12 to 2.3 eV where the measured activation energy is under 0.09, so a high one doesn't show that the real capture is slow."], "members": [{"member": "(0/-1)", "note": "It lies on site 2 of O's 4 kinds (2 Hf and 1 Zr at a mean 2.11 Å in the crystal). -1 is never the stable charge. Its own record has further notes. HSE06's, DD-r²SCAN's and HISS's rest on an extended curve.", "HSE06": 0.0, "DD-r²SCAN": 0.01, "HISS": 0.01}, {"member": "(-1/-2)", "note": "It lies on site 2 of O's 4 kinds (2 Hf and 1 Zr at a mean 2.11 Å in the crystal). -1 is never the stable charge. Its own record has further notes."}, {"member": "(-2/-3)", "note": "It lies on site 2 of O's 4 kinds (2 Hf and 1 Zr at a mean 2.11 Å in the crystal).", "HSE06": 0.05, "DD-r²SCAN": 0.0, "HISS": 0.02}]}, {"quantity": "the classical barrier to capturing a hole, in eV, where the level is in the gap and the curves give one under 2.5", "methods_and_checks": ["DFT, in supercells of 120 to 224 sites, with the screened hybrid HSE06, r²SCAN with 1/ε∞ of exact exchange (DD-r²SCAN), the middle-range hybrid HISS and plain r²SCAN. Each has its own band edges and its own curves, along the line between the two charges' minima. A small v is a vacancy. These missed their lab check: half of 16 in HSE06 were 0.12 to 2.3 eV where the measured activation energy is under 0.09, so a high one doesn't show that the real capture is slow."], "members": [{"member": "(0/-1)", "note": "It lies on site 2 of O's 4 kinds (2 Hf and 1 Zr at a mean 2.11 Å in the crystal). -1 is never the stable charge. Its own record has further notes."}, {"member": "(-1/-2)", "note": "It lies on site 2 of O's 4 kinds (2 Hf and 1 Zr at a mean 2.11 Å in the crystal). -1 is never the stable charge. Its own record has further notes. HSE06's, DD-r²SCAN's, HISS's and r²SCAN's rest on an extended curve.", "HSE06": 0.0, "DD-r²SCAN": 0.02, "HISS": 0.03, "r²SCAN": 0.01}, {"member": "(-2/-3)", "note": "It lies on site 2 of O's 4 kinds (2 Hf and 1 Zr at a mean 2.11 Å in the crystal). HSE06's is over 2.5."}]}]}